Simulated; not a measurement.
{"formula": "Sc11Mg9Co4", "space_group": "Cmmm", "property": "relaxed structure and formation energy", "method": {"name": "r²SCAN", "program": "dft", "known_error": "On magnetic metals in our tests, it missed measured formation enthalpies by 0.08 eV per atom and volumes by 2% on average. Its competing phases and elements may have used any of our builds. Put on one zero, their energies agreed within 0.13 meV per atom in nine of ten, but about one magnetic run in fifty ended in another state."}, "notes": ["A learned potential took the relaxation's first steps, and DFT finished it. No distortion of lower symmetry was looked for, except any that an order of spins or orbitals brings, so the crystal may be unstable against one.", "The hull is built from a list of measured and predicted phases of these elements, in the same method. Most of those were relaxed by a learned potential and then loosely by DFT, which in a few left the potential's cell as it was.", "In our tests the cohesive energies of 22 transition metals missed by 0.4 eV per atom on average, and a compound carries its elements' errors in proportion.", "The states at the Fermi level are averaged over about 0.1 eV.", "A label such as Sc1 counts that element's sites, in the structure's order.", "The formation energy is relative to hcp Sc (ferromagnetic in r²SCAN, unlike the real metal; the moments lower that metal by about 40 meV per Sc atom), hcp Mg and ferromagnetic fcc Co (lower in r²SCAN than its usual form).", "Our list of phases has no other structure of this formula, so none was compared.", "r²SCAN puts the magnetic metals Cr, Fe and Co too low in energy beside many of their compounds, so one that has been made can seem unstable, most of all where that element is among its competing phases. In our tests, the formation energies of CoSb, Co₂P, Zr₂Co, HfCo₂, FeGe, FeSi and Cr₃Si lay about 0.1 to 0.2 eV per atom above measured ones, but those of Pt's alloys with Cr or Fe (CrPt₃, FePt, FePt₃ and Fe₃Pt) lay about as far below.", "r²SCAN can give a metal moments that are too large, or that the real one lacks, and can choose the wrong order."], "caution": "Some of these results are doubtful; see the notes after them.", "structure": {"cell": {"a": 14.01, "b": 20.947, "c": 3.4}, "sites": [["Sc", "2a", 0, 0, 0], ["Sc", "4g", 0.3047, 0, 0], ["Sc", "4i", 0, 0.1533, 0], ["Sc", "4i", 0, 0.3624, 0], ["Sc", "8p", 0.2372, 0.3387, 0], ["Mg", "2c", 0.5, 0, 0.5], ["Mg", "8q", 0.1129, 0.2511, 0.5], ["Mg", "8q", 0.1455, 0.0735, 0.5], ["Co", "8q", 0.1348, 0.4068, 0.5]], "relaxed_in": "r²SCAN", "before_relaxation": {"source": "a calculated one from the Alexandria database", "space_group": "Cmmm", "cell": {"a": 13.849, "b": 21.008, "c": 3.388}, "sites": [["Sc", "2a", 0, 0, 0], ["Sc", "4g", 0.3108, 0, 0], ["Sc", "4i", 0, 0.152, 0], ["Sc", "4i", 0, 0.368, 0], ["Sc", "8p", 0.2386, 0.3387, 0], ["Mg", "2c", 0.5, 0, 0.5], ["Mg", "8q", 0.1105, 0.2532, 0.5], ["Mg", "8q", 0.1485, 0.0719, 0.5], ["Co", "8q", 0.1398, 0.4039, 0.5]]}}, "values": {"formation_energy_eV_per_atom": -0.103, "energy_above_hull_meV_per_atom": 61, "cohesive_energy_eV_per_atom": 3.38, "band_gap_eV": 0.0, "states_at_fermi_level_per_eV_per_atom": 0.68, "unenhanced_sommerfeld_coefficient_mJ_per_K2_per_mol_of_atoms": 1.61, "density_g_per_cm3": 3.16, "volume_Å3_per_atom": 20.79, "magnetic_order": "ferrimagnetic", "kind_of_order_is_decided_in_this_method": false, "net_moment_μB_per_formula_unit": 0.13, "dimensions_of_bonding": 3, "is_polar": false, "nearest_neighbours_Å": {"Sc–Co": 2.64, "Mg–Co": 2.72, "Sc–Mg": 3.0}, "neighbours": {"Sc1": "8 Mg at 3.07 Å and 4 Sc (2 at 3.21 and 2 at 3.40 Å) [cuboctahedron]", "Sc2 and Sc4": "4 Co at 2.71 to 2.72 Å, 6 Mg at 3.20 to 3.35 Å and 4 Sc at 3.36 to 3.43 Å", "Sc3": "8 Mg (4 at 3.10 and 4 at 3.14 Å) and 5 Sc (1 at 3.21, 2 at 3.40 and 2 at 3.69 Å)", "Sc5": "2 Co at 2.64 Å (80° apart), 6 Mg (2 at 3.00, 2 at 3.05 and 2 at 3.29 Å) and 6 Sc at 3.36 to 3.73 Å", "Mg1": "4 Co at 2.72 Å, 8 Sc (4 at 3.22 and 4 at 3.35 Å) and 2 Mg at 3.40 Å", "Mg2": "8 Sc (2 at 3.05, 2 at 3.10 and 4 at 3.29 Å), 3 Mg (1 at 3.16 and 2 at 3.40 Å) and 1 Co at 3.28 Å", "Mg3": "8 Sc at 3.00 to 3.20 Å, 3 Mg (1 at 3.08 and 2 at 3.40 Å) and 1 Co at 3.11 Å", "Co": "6 Sc (2 at 2.64, 2 at 2.71 and 2 at 2.72 Å) and 3 Mg (1 at 2.72, 1 at 3.11 and 1 at 3.28 Å)"}, "shortest_distances_of_other_pairs_Å": {"Co–Co": 3.4}, "lowest_mixture_of_other_formulas": [{"formula": "Sc2Mg2Co", "space_group": "I4/mmm", "share_of_atoms": 0.417, "formation_energy_eV_per_atom": -0.19, "structure_is_from": "Alexandria"}, {"formula": "Sc2MgCo", "space_group": "P4/mmm", "share_of_atoms": 0.333, "formation_energy_eV_per_atom": -0.228, "structure_is_by_analogy": true}, {"formula": "ScMg", "space_group": "Pm-3m", "share_of_atoms": 0.25, "formation_energy_eV_per_atom": -0.039, "structure_is_from": "the Materials Project"}], "energy_above_that_mixture_meV_per_atom": 61}, "notes_on_the_results": {"notes": ["Another order lies about as low in the rougher runs, and the net moment is small, so the kind of order isn't decided.", "The relaxed crystal is itself among the listed phases, one from Alexandria."]}, "run_times": {"relaxation_and_ground_state": ["The learned potential PET-OMat, first guess at the structure, which DFT may not use (24 atoms): 12 s on 4 vCPUs (AMD EPYC).", "r²SCAN single point, 23 runs: from 26 s (24 atoms, 108 k-points, light settings) to 17 min (48 atoms, 48 k-points, spin-polarised, light settings) on 4 vCPUs, summing to 95 min.", "r²SCAN single point (96 atoms, 32 k-points, spin-polarised, light settings): 10 s on one H100 GPU.", "r²SCAN single point (24 atoms, 192 k-points, spin-polarised): 2.5 min on 16 vCPUs (AMD EPYC).", "r²SCAN relaxation (24 atoms, 99 k-points, spin-polarised, 6 steps): 3.6 min on 4 vCPUs (Intel Xeon Platinum 8488C).", "r²SCAN relaxation (48 atoms, 96 k-points, spin-polarised, 4 steps): 8.0 min on 16 vCPUs (Intel Xeon).", "r²SCAN single point (48 atoms, 96 k-points, spin-polarised): 19 min on 32 vCPUs (Intel Xeon).", "r²SCAN relaxation (48 atoms, 96 k-points, spin-polarised, 5 steps): 10 min on one H100 GPU.", "r²SCAN single point with band energies (24 atoms, 192 k-points, bands at 104 k-points, spin-polarised): 73 s on 16 vCPUs (AMD EPYC).", "Together these used 20 vCPU-hours and 11 min of an H100."]}}